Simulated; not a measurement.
{"step": "CH2C(C)NH2* → CH2CC* + NH2*", "face": "β-Mo₂N(001)", "about": "Part of a network of reactions for the thermal atomic layer deposition of Mo2N on itself. The slab was cut from the crystal at rev-vdW-DF2's lattice (a = 4.244, c = 7.987 Å), and is 10.3 Å thick, with its lowest 67% of atoms held and Mo and N outermost. In rev-vdW-DF2 it had the lowest surface energy of 12 endings with the film's own formula, of 8 low-index faces that aren't polar, each in its smallest cell. In rev-vdW-DF2's tests of this slab with Cl, CO and an adatom, a finer k-mesh than the energies' moved an energy of adsorption by up to 0.03 eV (1.3%), a wider cell (where the site was the same) by 0.01 eV (0.4%), and more held layers by 0.01 eV (0.6%), where the percentages are of those energies' mean size. In rev-vdW-DF2 3.5% of the bulk crystal's phonon modes are imaginary, down to 125i cm⁻¹, so it may distort, though this slab didn't. By that functional's static energies this ending would take up more N wherever the film is stable, so a lone fragment here binds to a face that would probably be partly covered. Vibrations are taken on a rigid slab, so by the reduced mass the stretch of a bond to one of its N, other than H's, can be a quarter or more too low. The film is taken to be this form of the crystal, though it may grow in another, or be amorphous.", "method": "Plane-wave PAW DFT in our DFT code. rev-vdW-DF2 made the structures and vibrations, from starts that learned potentials proposed, and r²SCAN+rVV10, optB88-vdW and RPBE are single points on those structures. optB88-vdW is close kin to rev-vdW-DF2, so their agreement shows little, and RPBE has no dispersion, so it binds large fragments too weakly. A star marks what is adsorbed. Each fragment is alone in its cell on a clean face, where a film that grows is crowded and rough. Energies are electronic, with no zero-point energy unless they say so. The slab is Mo72N36, with its lowest 72 atoms held, in a cell of 1.08 nm² by 25 Å, with a dipole correction. Its k-mesh is 2×2 shifted for structures and 3×3 shifted for energies, which are extrapolated from a Gaussian smearing of 0.2 eV. Each energy had a search for lower electronic states. rev-vdW-DF2's also tested for a magnet, and the other methods have spin only where it found one. Wavenumbers are with the slab held still, so by the reduced mass the stretch of a bond to one of its atoms is too low, by up to about half where that atom is much the lighter. Reactants and products are each at their lowest found, and apart, from runs that aren't among those timed here. Atoms count as bonded within 1.22 times the sum of their covalent radii plus 0.1 Å, and hollows of different stacking aren't told apart.", "search": "The learned potential PET-MAD began 18 scans and 40 guesses with the bonds half made, and refined the lowest, which it also tried at 24 other places. Another learned potential climbed from 32 copies of the lowest tops. DFT tried 3 of the lowest paths, and a lower one may exist. Moves between sites and conformers are taken to be faster than the step. One calculator jumped between all these structures, which is the likely cause of any warning on its trajectory's energy.", "known_errors": ["Against 15 barriers of small molecules on Ru, Rh, Ir and NiAl, derived from measurements (three are those of functionals that match molecular beams, one of them RPBE), the mean absolute error was 0.41 eV (46% of the mean size) in rev-vdW-DF2, 0.50 (55%) in r²SCAN+rVV10, 0.35 (39%) in optB88-vdW and 0.16 (18%) in RPBE. On average rev-vdW-DF2 put the 7 from the gas 0.56 eV (77%) too low, the 5 splittings on the surface 0.29 eV (31%) too low and the 3 recombinations 0.28 eV (22%) too high. In rev-vdW-DF2, 29 differences between them of over 0.2 eV (0.87 on average) were 58% off, and 86% had the right sign. So rev-vdW-DF2 missed our pass mark (0.2 eV and 25%, with differences under 50% off and 85% right in sign). RPBE met it. Trends between faces are barely tested. No measured case had a halogen, a precursor or a large ligand, or was on Mo or a silicide.", "A random 162 steps were searched again on PET-MAD alone, about three times as hard and from another seed. In rev-vdW-DF2 its top was over 0.1 eV lower (about 14% of a typical barrier) in 24, and that much higher in 11. Only 10 of the lower ones were converged saddles that lead to the products, and those were at most 0.5 eV lower.", "As a test of the program alone, VASP made r²SCAN+rVV10 single points on the same structures for 1099 steps of smaller fragments without spin. Its barriers differed from our DFT code's by a mean 0.004 eV (0.6% of their mean size), and by at most 0.03."], "outcome": "The top is a saddle that was converged on DFT's forces, with a negative curvature along its mode. DFT relaxations from its two sides gave the structures before and after it. Those could stop at 0.05 eV/Å, so either may be a shelf and no true minimum.", "top_above_the_reactants_eV": {"rev-vdW-DF2": 1.07, "r²SCAN+rVV10": 1.12, "optB88-vdW": 1.01, "RPBE": 1.04, "range": "0.11 eV, 10% of their mean size (0.11 eV without RPBE)"}, "reaction_energy_eV": {"rev-vdW-DF2": -0.37, "r²SCAN+rVV10": -0.42, "optB88-vdW": -0.39, "RPBE": -0.38, "range": "0.05 eV, 13% of their mean size (0.05 eV without RPBE)", "signs": "agree"}, "rates": {"about": "By transition-state theory, at kT/h over the highest in free energy of the top and the two sides, with no tunnelling, diffusion or count of equivalent paths. Where two fragments meet, a constant is per site, and is to be multiplied by both coverages. The adsorbate's atoms vibrate harmonically on a rigid slab, with imaginary modes and those under 50 cm⁻¹ raised to that, which understates the entropy of what is loosely bound.", "°C": [200, 300, 400], "forward": {"rev-vdW-DF2_zero_point_change_to_the_top_eV": -0.14, "rev-vdW-DF2_prefactor_over_the_top_at_300_°C_per_s": "2.8e+13", "log10_rate_constant_per_s": {"rev-vdW-DF2": [3.4, 5.3, 6.6], "r²SCAN+rVV10": [2.8, 4.8, 6.2], "optB88-vdW": [4.0, 5.7, 7.0], "RPBE": [3.7, 5.5, 6.8], "range": [1.2, 0.9, 0.8], "range_without_RPBE": [1.2, 0.9, 0.8]}}, "backward": {"rev-vdW-DF2_zero_point_change_to_the_top_eV": -0.05, "rev-vdW-DF2_prefactor_over_the_top_at_300_°C_per_s": "1.7e+13", "log10_rate_constant_per_s": {"rev-vdW-DF2": [-1.6, 1.1, 2.9], "r²SCAN+rVV10": [-2.7, 0.1, 2.1], "optB88-vdW": [-1.2, 1.4, 3.2], "RPBE": [-1.4, 1.2, 3.0], "range": [1.5, 1.3, 1.1], "range_without_RPBE": [1.5, 1.3, 1.1]}}}, "in_rev-vdW-DF2": {"apart": {"CH2C(C)NH2*": "C to 3 Mo; C to 1 Mo (×2); N to 1 Mo", "CH2CC*": "C to 4 Mo; C to 2 Mo; C to 1 Mo", "NH2*": "N to 2 Mo"}, "along_the_path": {"before": {"eV_against_the_top_on_the_structures_mesh": -1.01, "parting_C2–N6_Å": 1.46, "bonded": "C to 4 Mo; C to 2 Mo; C to 1 Mo; N to 1 Mo"}, "top": {"eV_against_the_top_on_the_structures_mesh": 0.0, "parting_C2–N6_Å": 2.16, "bonded": "C to 3 Mo; C to 2 Mo; C to 1 Mo; N to 1 Mo"}, "after": {"eV_against_the_top_on_the_structures_mesh": -1.15, "parting_C2–N6_Å": 3.16, "bonded": "C to 4 Mo; C to 2 Mo; C to 1 Mo; N to 2 Mo"}}, "at_the_top": {"bonds_to_the_slab_Å": {"C1–Mo(s)": [2.04, 2.24, 2.56], "C2–Mo(s)": [2.33, 2.4], "C3–Mo(s)": [2.25], "N6–Mo(s)": [2.07]}, "own_bonds_Å": {"C1–C2": 1.34, "C2–C3": 1.42, "C3–H4": 1.09, "C3–H5": 1.1, "N6–H7": 1.02, "N6–H8": 1.02}, "bader_charge_e": -1.32, "bader_charges_e": {"C1": -0.59, "C2": -0.31, "C3": -0.16, "H4": 0.03, "H5": 0.04, "N6": -1.05, "H7": 0.37, "H8": 0.35}, "work_function_eV": {"clean": 4.15, "with_it": 3.89}, "d_band_centre_of_the_bonded_atoms_when_clean_eV": -0.3, "largest_move_of_a_slab_atom_Å": 0.15, "wavenumbers_cm-1": "319i 146 170 239 286 314 370 416 449 459 521 539 628 652 840 988 1004 1380 1478 1538 3006 3086 3383 3496", "structure_Å": "C1 0.00 0.00 1.02; C2 1.20 0.36 1.50; C3 1.99 1.44 1.98; H4 2.97 1.21 2.40; H5 1.44 2.21 2.53; N6 2.25 -1.49 1.87; H7 1.58 -1.96 2.49; H8 3.08 -1.21 2.39; Mo(s) -0.99 -1.22 -0.28; Mo(s) -0.93 1.59 -0.24; Mo(s) 1.91 -1.23 -0.15; Mo(s) 1.99 1.68 -0.25"}}, "doubts": ["Some of these results are doubtful; see the notes after them."], "notes_on_the_results": {"doubts": ["CH2C(C)NH2* had the program's warning on its electronic state: density in vacuum.", "CH2CC* had the program's warning on its electronic state: density in vacuum.", "The top had the program's warning on its electronic state: density in vacuum."]}, "run_times": ["a search for a fragment's poses with the learned potential PET-MAD (116 atoms): 668 s on 16 vCPUs (AMD EPYC).", "a search for a step's saddles with the learned potential PET-MAD (116 atoms): 1,494 s on 16 vCPUs (AMD EPYC).", "rev-vdW-DF2 search for a saddle and its ends in our DFT code, with the learned potential PET-MAD choosing the steps, 2 runs (116 atoms): 855 to 2,145 s each on 16 vCPUs (AMD EPYC, Intel Xeon).", "rev-vdW-DF2 relaxation of a slab in our DFT code (108 atoms): 56 s on 16 vCPUs (AMD EPYC).", "rev-vdW-DF2 single point on a slab in our DFT code, with a search for lower electronic states, 3 runs (108 to 116 atoms): 35 to 1,477 s each on 16 vCPUs (AMD EPYC, Intel Xeon).", "r²SCAN+rVV10 single point on a slab in our DFT code, with a search for lower electronic states, 2 runs (108 to 116 atoms): 332 to 478 s each on 16 vCPUs (Intel Xeon).", "optB88-vdW single point on a slab in our DFT code, with a search for lower electronic states, 2 runs (108 to 116 atoms): 98 to 247 s each on 16 vCPUs (AMD EPYC, Intel Xeon).", "RPBE single point on a slab in our DFT code, with a search for lower electronic states, 2 runs (108 to 116 atoms): 79 to 180 s each on 16 vCPUs (AMD EPYC, Intel Xeon).", "searches for saddles and their ends with a learned potential, and not DFT (116 atoms): 13 s on one shared H100.", "rev-vdW-DF2 force constants of an adsorbate by finite differences in our DFT code, 2 runs (116 atoms): 400 to 1,453 s each on 16 vCPUs (AMD EPYC, Intel Xeon)."]}